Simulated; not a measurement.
{"formula": "Ba2CaNpS6", "space_group": "P2_1/c", "property": "relaxed structure and formation energy", "method": {"name": "r²SCAN+rVV10", "program": "dft", "known_error": "On compounds of Pa to Cm in our tests, with or without rVV10, it missed over 50 measured formation enthalpies by 0.07 to 0.08 eV per atom and 147 volumes by 2.2% on average."}, "notes": ["A learned potential took the relaxation's first steps, and DFT finished it. No distortion of lower symmetry was looked for, except any that an order of spins or orbitals brings, so the crystal may be unstable against one.", "The values with spin–orbit coupling rest on a further run, with no atom moved and the spins started along c. All the others leave it out. With Pa to Cm we haven't tested the coupling's effect on the formation energy against measurement, and it can differ much between functionals and between programs.", "The hull is built from a list of measured and predicted phases of these elements, in the same method. Most of those were relaxed by a learned potential and then loosely by DFT, which in a few left the potential's cell as it was.", "In our tests the cohesive energies of Th to Cm missed by up to 1 eV per atom.", "A label such as S1 counts that element's sites, in the structure's order.", "The formation energy is relative to bcc Ba, fcc Ca, α-Np and orthorhombic S₈.", "Our list of phases has no other structure of this formula, so none was compared.", "A partly filled 5f shell has several states in r²SCAN, and a calculation can end in one that is up to 0.1 eV per atom above the lowest, with another gap and another ranking of the magnetic orders.", "The moments on neptunium are the spins alone, without the orbital moment, which opposes the spin and is usually as large or larger. The real moments on neptunium, and their order, may be quite different, or they may vanish.", "Neptunium has no stable isotope, so this crystal is radioactive.", "r²SCAN+rVV10 can choose the wrong magnetic order, or give one to a crystal that really has none."], "structure": {"cell": {"a": 7.12, "b": 7.409, "c": 12.477, "beta": 124.84}, "sites": [["Ba", "4e", 0.2658, 0.0636, 0.7492], ["Ca", "2a", 0, 0, 0], ["Np", "2d", 0.5, 0, 0.5], ["S", "4e", 0.1781, 0.0166, 0.2608], ["S", "4e", 0.2527, 0.69, 0.0418], ["S", "4e", 0.3561, 0.2136, 0.0436]], "relaxed_in": "r²SCAN+rVV10", "before_relaxation": {"source": "a calculated one from the Alexandria database", "space_group": "P2_1/c", "cell": {"a": 7.189, "b": 7.497, "c": 12.581, "beta": 124.82}, "sites": [["Ba", "4e", 0.2656, 0.0636, 0.7488], ["Ca", "2a", 0, 0, 0], ["Np", "2d", 0.5, 0, 0.5], ["S", "4e", 0.1787, 0.0196, 0.2618], ["S", "4e", 0.2561, 0.691, 0.0419], ["S", "4e", 0.3566, 0.2167, 0.0452]]}}, "values": {"formation_energy_eV_per_atom": -2.005, "energy_above_hull_meV_per_atom": 84, "cohesive_energy_eV_per_atom": 5.01, "band_gap_eV": 1.23, "gap_is_direct": true, "least_direct_gap_eV": 1.23, "density_g_per_cm3": 4.57, "volume_Å3_per_atom": 27.01, "magnetic_order": "antiferromagnetic", "kind_of_order_is_decided_in_this_method": true, "net_moment_μB_per_formula_unit": 0.0, "formation_energy_with_spin_orbit_eV_per_atom": -2.023, "band_gap_with_spin_orbit_eV": 1.16, "dimensions_of_bonding": 3, "is_polar": false, "nearest_neighbours_Å": {"Np–S": 2.52, "Ca–S": 2.74, "Ba–S": 3.15}, "neighbours": {"Ba": "8 S at 3.15 to 3.53 Å [1 more S at 4.08 Å]", "Ca": "6 S (2 at 2.74, 2 at 2.77 and 2 at 2.78 Å) [CaS₆ octahedron]", "Np": "6 S (2 at 2.52, 2 at 2.53 and 2 at 2.55 Å) [NpS₆ octahedron]", "S1": "1 Np at 2.52 Å, 1 Ca at 2.74 Å and 2 Ba at 3.15 and 3.19 Å", "S2": "1 Np at 2.53 Å, 1 Ca at 2.78 Å and 3 Ba (1 at 3.16, 1 at 3.42 and 1 at 3.52 Å)", "S3": "1 Np at 2.55 Å, 1 Ca at 2.77 Å and 3 Ba (1 at 3.19, 1 at 3.41 and 1 at 3.53 Å)"}, "lowest_mixture_of_other_formulas": [{"formula": "Ba2NpS6", "space_group": "P4_2/nmc", "share_of_atoms": 0.45, "formation_energy_eV_per_atom": -1.792, "structure_is_by_analogy": true}, {"formula": "CaS", "space_group": "Fm-3m", "share_of_atoms": 0.2, "formation_energy_eV_per_atom": -2.485, "structure_is_from": "the Materials Project"}, {"formula": "Ba4NpS6", "space_group": "R-3c", "share_of_atoms": 0.183, "formation_energy_eV_per_atom": -2.325, "structure_is_by_analogy": true}, {"formula": "BaNpS3", "space_group": "Pnma", "share_of_atoms": 0.167, "formation_energy_eV_per_atom": -2.157, "structure_is_by_analogy": true}], "energy_above_that_mixture_meV_per_atom": 84}, "notes_on_the_results": {"notes": ["Through its 8 S, Ba shares faces with 1 Ca and 1 Np, edges with 4 Ba, 2 Ca and 2 Np, and corners with 6 Ba, 1 Ca and 1 Np. Through its 6 S, Ca shares faces with 2 Ba, edges with 4 Ba, and corners with 2 Ba and 6 Np. Through its 6 S, Np shares faces with 2 Ba, edges with 4 Ba, and corners with 2 Ba and 6 Ca.", "Its gap is called direct or indirect in the zone of the magnetic cell, which is twice as large as the crystal's primitive cell and folds its bands. r²SCAN puts the filled 5f levels of neptunium too high and the empty ones too low, so the real gap may be much wider than r²SCAN's."]}, "run_times": {"relaxation_and_ground_state": ["The learned potential PET-OMat, first guess at the structure, which DFT may not use (20 atoms): 13 s on 4 vCPUs (AMD EPYC).", "r²SCAN+rVV10 single point, 22 runs (spin-polarised): from 12 s (20 atoms, 18 k-points, light settings) to 1.9 min (40 atoms, 36 k-points) on 16 vCPUs, summing to 21 min.", "r²SCAN+rVV10 single point, 2 runs (20 atoms, 12 k-points, light settings): 35 s and 66 s (spin-polarised) on 4 vCPUs (Intel Xeon).", "r²SCAN+rVV10 relaxation (20 atoms, 24 k-points, spin-polarised, 6 steps): 2.4 min on 16 vCPUs (Intel Xeon).", "r²SCAN+rVV10 single point with band energies, 3 runs (40 atoms, spin-polarised): from 83 s (36 k-points, bands at 21 k-points) to 4.4 min (36 k-points, bands at 57 k-points) on 16 vCPUs, summing to 8.0 min.", "r²SCAN+rVV10+SOC single point with band energies (40 atoms, 9 k-points, bands at 11 k-points): 23 min on 16 vCPUs (Intel Xeon).", "Together these used 14 vCPU-hours."]}}